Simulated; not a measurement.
{"material": "amorphous Si₆₃Y₃₇ oxide", "family": "silicate glasses and oxynitrides", "design": {"base": "Si", "second": "Y", "second_percent": 37, "third": null, "third_percent": 0, "fourth": null, "fourth_percent": 0, "nitrogen": 0}, "nominal_atomic_percent": {"O": 64.48, "Si": 22.38, "Y": 13.14}, "method": "One cell of this glass, which learned potentials quenched from the melt and DFT then relaxed. One cell's values scatter about the glass's. Springs kept the hot anions from pairing. So fast a quench leaves more disorder than a real glass has, and the composition may really crystallise or unmix. VASP then calculated the cells in r²SCAN+rVV10 at one k-point, without spin. A cell counts as relaxed if no force is over 0.15 eV/Å. A learned potential proposes how the ions follow a strain or a field, and directions in which it slides are pinned. That can leave one cell's modulus a fifth too high. The moduli are Voigt's averages, an upper bound. Neighbours are counted within 1.32 times the cation's usual distance to its three nearest anions, and their means are over the cations. The mean bond length averages each kind of bond's median. The formation energy is from the elements' crystals and molecules, whose runs had their own cutoff and k-meshes, with no correction. The electrons' responses are plain r²SCAN's. The spectrum is of independent electrons on a finer mesh, with the empty bands raised by HSE06's shift. Tauc's line is fitted where α is 30,000 to 200,000 per cm, and no gap is given where it ends well below the cells' lowest transitions. The index is at 633 nm, from ε∞ in a finite field, with that spectrum's dispersion.", "check_against_measurements": {"summary": "Against measurements on dense films and bulk glasses of oxides and oxynitrides, this method's mean error, and its root-mean-square error in a change, were: density 1% low and 5% (45 cases); Young's modulus 18% low and 21% (29 cases); index 1% high and 3% (34 cases); dielectric constant κ 3% low and 37% (76 cases); Tauc gap 13% low and 23% (31 cases, and 1 with no value). Over amorphous materials of all sorts, they were 1% high and 2% for 50 bond lengths, and 1% high and 13% for 53 coordination numbers. No formation energy or thermal conductivity was compared.", "properties": {"density": {"bar": "met", "least_change_taken_as_resolved": "12%"}, "Young's modulus": {"bar": "missed, with an error in a change of 21% (23% among films), against a bar of 11% and 64% for predicting no change", "least_change_taken_as_resolved": "26%"}, "refractive index": {"bar": "missed, with an error in a change of 4.1% among films, against a bar of 3.5% and 19% for predicting no change", "least_change_taken_as_resolved": "7%"}, "dielectric constant κ": {"bar": "missed, with an error in a change of 37% (45% among films), against a bar of 15% and 90% for predicting no change", "least_change_taken_as_resolved": "57%"}, "Tauc gap": {"bar": "missed, with an error in a change of 23%, against a bar of 9% and 39% for predicting no change", "least_change_taken_as_resolved": "26%"}, "mean bond length": {"bar": "missed, with an error in a change of 2.7% among films, against a bar of 2% and 22% for predicting no change", "least_change_taken_as_resolved": "4%"}, "mean coordination number": {"bar": "missed, with an error in a change of 13% (15% among films), against a bar of 10% and 69% for predicting no change", "least_change_taken_as_resolved": "17%"}}}, "atoms_in_the_cell": {"O": 67, "Si": 23, "Y": 14}, "density_g_per_cm3": 3.482, "youngs_modulus_gpa": 66.875, "mean_coordination": 4.838, "mean_bond_length_angstrom": 1.95, "formation_energy_ev_per_atom": -3.297, "static_dielectric_constant": 8.956, "refractive_index": 1.685, "tauc_gap_ev": 6.484, "bulk_modulus_gpa": 49.293, "shear_modulus_gpa": 26.248, "electronic_dielectric_constant": 2.791, "hse06_gap_between_levels_at_gamma_ev": 5.986, "failures": [], "structure_from_the_learned_potential": {"cubic_cell_side_angstrom": 11.245, "positions_angstrom": {"O": [[1.335, 3.644, 6.922], [6.523, 10.768, 4.961], [5.207, 8.24, 3.156], [8.175, 8.516, 8.073], [2.001, 1.892, 8.889], [4.025, 3.576, 2.397], [10.388, 1.031, 8.95], [1.652, 11.053, 4.438], [0.118, 8.75, 8.389], [2.004, 5.007, 3.357], [0.801, 7.663, 10.745], [5.856, 3.743, 11.181], [10.724, 1.264, 4.272], [9.549, 3.634, 9.014], [4.419, 8.442, 0.526], [6.761, 2.182, 5.62], [8.564, 0.496, 6.612], [3.485, 0.344, 1.754], [0.014, 2.831, 10.786], [4.102, 4.344, 5.321], [8.087, 4.947, 0.177], [1.895, 2.375, 3.723], [3.821, 11.193, 9.532], [5.399, 1.628, 3.601], [8.077, 1.065, 3.682], [3.397, 7.263, 4.551], [0.814, 0.569, 2.117], [3.889, 3.123, 7.641], [9.392, 7.964, 1.313], [10.082, 9.545, 2.902], [5.846, 4.918, 7.415], [7.544, 8.293, 10.712], [6.567, 0.648, 0.167], [2.926, 5.108, 9.701], [5.967, 5.622, 1.789], [3.248, 5.725, 7.23], [5.544, 8.486, 5.864], [8.769, 1.939, 10.841], [3.975, 10.53, 5.458], [2.928, 7.723, 8.916], [9.726, 7.144, 3.933], [5.986, 6.3, 4.861], [9.102, 3.038, 6.267], [7.085, 3.309, 2.23], [7.905, 11.016, 9.535], [1.807, 3.475, 1.258], [0.145, 5.317, 0.476], [0.813, 6.165, 8.524], [1.782, 0.268, 10.939], [8.265, 4.912, 4.098], [1.958, 9.532, 1.237], [5.744, 10.546, 7.488], [3.775, 2.212, 10.845], [7.451, 9.511, 2.234], [0.859, 7.498, 6.038], [2.581, 6.413, 1.004], [10.526, 3.362, 2.077], [10.797, 4.92, 4.991], [1.808, 9.93, 6.816], [9.752, 7.065, 9.609], [9.154, 10.759, 0.606], [7.369, 6.283, 8.97], [10.507, 9.716, 6.202], [0.546, 7.373, 2.211], [2.48, 1.248, 6.441], [8.994, 6.123, 6.355], [7.182, 2.254, 8.185]], "Si": [[10.05, 2.302, 9.846], [2.539, 6.208, 8.642], [9.424, 5.786, 4.814], [0.21, 3.721, 0.861], [6.885, 4.444, 1.072], [5.435, 10.128, 6.008], [8.193, 7.613, 9.439], [6.62, 1.066, 4.408], [8.89, 9.534, 1.616], [4.993, 7.538, 4.583], [2.373, 2.515, 7.444], [7.957, 2.018, 6.767], [0.034, 7.39, 9.316], [0.954, 1.06, 3.652], [2.031, 11.15, 1.287], [2.488, 11.016, 5.829], [1.008, 6.624, 0.783], [10.321, 7.89, 2.657], [2.839, 1.162, 10.056], [4.385, 4.497, 6.901], [2.433, 3.596, 2.806], [8.115, 0.449, 10.988], [0.559, 8.88, 6.736]], "Y": [[9.483, 10.46, 8.159], [5.801, 4.297, 3.866], [6.374, 7.857, 1.237], [10.523, 4.407, 7.204], [3.723, 4.455, 0.231], [3.155, 8.107, 2.358], [6.989, 6.823, 6.87], [5.137, 1.681, 1.465], [2.997, 9.226, 10.403], [9.25, 2.993, 3.671], [1.92, 5.684, 5.321], [9.376, 10.836, 4.686], [7.396, 4.179, 9.469], [5.908, 0.612, 9.086]]}}, "structure_relaxed_by_dft": {"cubic_cell_side_angstrom": 11.221, "positions_angstrom": {"O": [[1.339, 3.652, 6.894], [6.517, 10.739, 4.957], [5.211, 8.228, 3.165], [8.151, 8.502, 8.061], [1.966, 1.889, 8.861], [4.027, 3.569, 2.401], [10.36, 1.024, 8.928], [1.63, 11.009, 4.412], [0.113, 8.723, 8.369], [1.993, 4.998, 3.338], [0.792, 7.645, 10.727], [5.864, 3.729, 11.155], [10.682, 1.259, 4.281], [9.54, 3.635, 8.998], [4.425, 8.436, 0.535], [6.77, 2.204, 5.56], [8.547, 0.507, 6.575], [3.452, 0.338, 1.744], [0.014, 2.806, 10.776], [4.092, 4.31, 5.307], [8.091, 4.947, 0.181], [1.89, 2.36, 3.717], [3.789, 11.168, 9.504], [5.367, 1.602, 3.586], [8.059, 1.045, 3.639], [3.382, 7.256, 4.547], [0.778, 0.577, 2.105], [3.885, 3.087, 7.623], [9.417, 7.939, 1.297], [10.111, 9.534, 2.878], [5.844, 4.888, 7.405], [7.559, 8.316, 10.72], [6.542, 0.63, 0.182], [2.935, 5.071, 9.675], [5.947, 5.611, 1.774], [3.253, 5.698, 7.214], [5.53, 8.472, 5.869], [8.729, 1.942, 10.806], [3.961, 10.505, 5.431], [2.935, 7.698, 8.897], [9.705, 7.152, 3.931], [5.957, 6.272, 4.871], [9.092, 3.06, 6.261], [7.085, 3.3, 2.234], [7.861, 11.004, 9.498], [1.818, 3.457, 1.252], [0.155, 5.299, 0.471], [0.82, 6.14, 8.512], [1.748, 0.281, 10.912], [8.251, 4.916, 4.09], [1.933, 9.501, 1.227], [5.719, 10.568, 7.473], [3.766, 2.211, 10.811], [7.484, 9.482, 2.265], [0.835, 7.464, 6.027], [2.6, 6.405, 0.984], [10.519, 3.359, 2.097], [10.782, 4.924, 4.986], [1.795, 9.897, 6.792], [9.723, 7.035, 9.584], [9.145, 10.738, 0.588], [7.314, 6.292, 8.985], [10.46, 9.684, 6.179], [0.58, 7.34, 2.223], [2.453, 1.241, 6.412], [8.973, 6.124, 6.353], [7.161, 2.265, 8.148]], "Si": [[10.026, 2.296, 9.828], [2.542, 6.181, 8.626], [9.408, 5.79, 4.811], [0.219, 3.705, 0.868], [6.888, 4.435, 1.075], [5.417, 10.115, 6.0], [8.169, 7.61, 9.437], [6.606, 1.053, 4.373], [8.907, 9.507, 1.597], [4.979, 7.521, 4.591], [2.356, 2.505, 7.418], [7.946, 2.031, 6.737], [0.03, 7.366, 9.297], [0.93, 1.056, 3.645], [1.993, 11.123, 1.279], [2.47, 10.983, 5.802], [1.019, 6.604, 0.782], [10.333, 7.876, 2.656], [2.809, 1.168, 10.031], [4.382, 4.466, 6.889], [2.433, 3.581, 2.804], [8.086, 0.444, 10.958], [0.54, 8.852, 6.717]], "Y": [[9.448, 10.447, 8.133], [5.802, 4.26, 3.882], [6.367, 7.847, 1.257], [10.514, 4.425, 7.204], [3.749, 4.467, 0.243], [3.154, 8.097, 2.36], [6.964, 6.811, 6.876], [5.109, 1.666, 1.456], [3.0, 9.205, 10.379], [9.217, 2.983, 3.666], [1.911, 5.668, 5.306], [9.332, 10.786, 4.66], [7.39, 4.179, 9.448], [5.861, 0.657, 9.073]]}}, "run_times": ["melt and quench on the learned potential PET-MAD-S 1.6 (with VASP's single points, to correct its pressure), 6 runs (96 to 104 atoms): 5,417 to 8,078 s each on 4 vCPUs (AMD EPYC).", "r²SCAN+rVV10 relaxation in VASP, 6 runs (96 to 104 atoms): 307 to 616 s each on 16 vCPUs (AMD EPYC, Intel Xeon).", "r²SCAN response to a field in VASP, 4 runs (96 to 104 atoms): 1,522 to 2,484 s each on 16 vCPUs (AMD EPYC).", "r²SCAN+rVV10 force constants in VASP, 4 runs (96 to 104 atoms): 418 to 834 s each on 16 vCPUs (AMD EPYC, Intel Xeon).", "r²SCAN+rVV10 elastic constants in VASP, 5 runs (96 to 104 atoms): 689 to 1,669 s each on 16 vCPUs (AMD EPYC, Intel Xeon).", "HSE06 levels in VASP, 4 runs (96 to 104 atoms): 216 to 337 s each on 16 vCPUs (AMD EPYC, Intel Xeon).", "r²SCAN optical spectrum in VASP, 4 runs (96 to 104 atoms): 516 to 811 s each on 16 vCPUs (AMD EPYC, Intel Xeon).", "r²SCAN+rVV10 elastic constants in VASP, with no result: 712 s on 16 vCPUs (AMD EPYC)."]}